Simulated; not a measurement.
{"material": "amorphous Ga₇₁Mg₂₉ oxide", "family": "amorphous oxide semiconductors", "design": {"base": "Ga", "second": "Mg", "second_percent": 29, "third": null, "third_percent": 0, "fourth": null, "fourth_percent": 0}, "nominal_atomic_percent": {"Ga": 30.15, "Mg": 12.31, "O": 57.54}, "method": "One cell of this glass, which learned potentials quenched from the melt and DFT then relaxed. One cell's values scatter about the glass's. Springs kept the hot anions from pairing. So fast a quench leaves more disorder than a real glass has, and the composition may really crystallise or unmix. VASP then calculated the cells in r²SCAN+rVV10 at one k-point, without spin. A cell counts as relaxed if no force is over 0.15 eV/Å. A learned potential proposes how the ions follow a strain or a field, and directions in which it slides are pinned. That can leave one cell's modulus a fifth too high. The moduli are Voigt's averages, an upper bound. Neighbours are counted within 1.32 times the cation's usual distance to its three nearest anions, and their means are over the cations. The mean bond length averages each kind of bond's median. The formation energy is from the elements' crystals and molecules, whose runs had their own cutoff and k-meshes, with no correction. The electrons' responses are plain r²SCAN's. The spectrum is of independent electrons on a finer mesh, with the empty bands raised by HSE06's shift. Tauc's line is fitted where α is 30,000 to 200,000 per cm, and no gap is given where it ends well below the cells' lowest transitions. The index is at 633 nm, from ε∞ in a finite field, with that spectrum's dispersion.", "check_against_measurements": {"summary": "Against measurements on dense films and bulk glasses of oxides and oxynitrides, this method's mean error, and its root-mean-square error in a change, were: density 1% low and 5% (45 cases); Young's modulus 18% low and 21% (29 cases); index 1% high and 3% (34 cases); dielectric constant κ 3% low and 37% (76 cases); Tauc gap 13% low and 23% (31 cases, and 1 with no value). Over amorphous materials of all sorts, they were 1% high and 2% for 50 bond lengths, and 1% high and 13% for 53 coordination numbers. No formation energy or thermal conductivity was compared.", "properties": {"density": {"bar": "met", "least_change_taken_as_resolved": "12%"}, "Young's modulus": {"bar": "missed, with an error in a change of 21% (23% among films), against a bar of 11% and 64% for predicting no change", "least_change_taken_as_resolved": "26%"}, "refractive index": {"bar": "missed, with an error in a change of 4.1% among films, against a bar of 3.5% and 19% for predicting no change", "least_change_taken_as_resolved": "7%"}, "dielectric constant κ": {"bar": "missed, with an error in a change of 37% (45% among films), against a bar of 15% and 90% for predicting no change", "least_change_taken_as_resolved": "57%"}, "mean bond length": {"bar": "missed, with an error in a change of 2.7% among films, against a bar of 2% and 22% for predicting no change", "least_change_taken_as_resolved": "4%"}, "mean coordination number": {"bar": "missed, with an error in a change of 13% (15% among films), against a bar of 10% and 69% for predicting no change", "least_change_taken_as_resolved": "17%"}}}, "atoms_in_the_cell": {"Ga": 30, "Mg": 13, "O": 58}, "density_g_per_cm3": 4.544, "mean_coordination": 4.302, "mean_bond_length_angstrom": 1.914, "formation_energy_ev_per_atom": -2.23, "static_dielectric_constant": 11.933, "refractive_index": 1.825, "electronic_dielectric_constant": 3.236, "hse06_gap_between_levels_at_gamma_ev": 3.693, "failures": ["It gave no elastic constants. They came out unstable, which this method's noise can cause."], "structure_from_the_learned_potential": {"cubic_cell_side_angstrom": 10.715, "positions_angstrom": {"Ga": [[9.894, 8.742, 6.695], [7.086, 10.102, 4.178], [9.424, 6.906, 0.024], [6.512, 0.478, 1.159], [4.5, 8.073, 4.691], [2.521, 2.034, 7.469], [5.183, 3.931, 8.713], [7.088, 4.105, 3.403], [10.321, 3.131, 8.268], [7.53, 2.233, 9.325], [5.504, 10.646, 9.041], [6.278, 7.968, 10.311], [2.368, 9.574, 10.015], [6.46, 7.19, 2.81], [3.627, 1.32, 0.568], [1.507, 10.236, 2.132], [4.465, 4.137, 1.173], [3.101, 3.075, 4.751], [1.033, 2.989, 2.215], [9.422, 8.323, 2.431], [0.297, 5.956, 3.14], [0.613, 6.309, 8.207], [9.948, 9.348, 9.668], [3.287, 9.43, 7.149], [1.217, 0.41, 5.214], [7.833, 3.795, 6.271], [5.009, 5.277, 6.09], [9.504, 0.78, 2.883], [7.093, 5.106, 0.574], [8.429, 6.757, 5.093]], "Mg": [[6.549, 8.068, 7.157], [4.142, 0.388, 3.653], [3.344, 5.41, 3.262], [3.451, 7.411, 1.34], [5.66, 1.776, 6.283], [1.23, 7.849, 5.038], [3.639, 6.834, 8.888], [2.166, 4.487, 10.449], [10.249, 3.055, 4.973], [9.44, 3.574, 0.703], [0.495, 1.612, 10.525], [8.197, 5.614, 8.424], [8.43, 0.64, 6.978]], "O": [[6.768, 1.013, 8.118], [7.098, 3.786, 8.371], [0.286, 9.568, 5.516], [0.26, 7.226, 6.683], [4.794, 0.69, 1.835], [6.415, 9.857, 10.497], [0.661, 3.725, 0.546], [4.292, 2.527, 7.822], [1.884, 6.768, 3.476], [5.564, 4.659, 10.434], [6.456, 1.878, 0.006], [8.173, 8.371, 6.012], [10.156, 1.934, 1.669], [2.358, 9.007, 1.067], [7.231, 0.578, 5.498], [9.255, 2.538, 6.843], [3.519, 4.841, 5.136], [9.337, 2.353, 9.714], [1.241, 2.425, 8.743], [2.695, 3.301, 2.954], [6.042, 3.746, 5.839], [3.035, 8.351, 5.691], [7.188, 7.326, 8.864], [10.42, 9.873, 2.496], [5.309, 9.642, 4.206], [4.251, 1.715, 4.99], [1.609, 2.522, 5.814], [10.453, 1.257, 4.367], [9.958, 7.219, 4.118], [8.675, 5.288, 10.344], [0.672, 10.393, 10.035], [4.742, 5.51, 7.898], [10.421, 7.523, 9.338], [8.322, 3.376, 4.517], [2.275, 10.566, 3.76], [7.688, 8.577, 3.187], [8.95, 8.692, 0.417], [10.133, 4.904, 8.168], [2.094, 5.707, 9.003], [2.537, 8.509, 8.549], [7.836, 3.93, 1.724], [6.899, 6.897, 1.052], [3.744, 0.203, 9.772], [8.162, 5.6, 6.475], [0.136, 4.183, 3.435], [3.162, 5.469, 1.223], [3.583, 3.04, 10.705], [9.34, 9.929, 8.023], [7.671, 0.444, 2.631], [1.896, 1.148, 1.245], [5.117, 9.47, 7.64], [10.187, 6.754, 1.669], [5.343, 4.373, 2.747], [2.385, 0.282, 6.819], [7.367, 5.95, 3.785], [4.623, 7.234, 3.015], [4.493, 7.696, 10.409], [5.595, 7.024, 5.742]]}}, "structure_relaxed_by_dft": {"cubic_cell_side_angstrom": 10.682, "positions_angstrom": {"Ga": [[9.844, 8.71, 6.682], [7.061, 10.058, 4.189], [9.359, 6.863, 0.011], [6.491, 0.492, 1.16], [4.452, 8.06, 4.661], [2.528, 2.04, 7.463], [5.169, 3.924, 8.693], [7.044, 4.054, 3.468], [10.312, 3.123, 8.273], [7.511, 2.224, 9.291], [5.484, 10.614, 9.002], [6.279, 7.947, 10.289], [2.348, 9.537, 9.972], [6.425, 7.149, 2.818], [3.602, 1.313, 0.548], [1.486, 10.192, 2.132], [4.42, 4.115, 1.171], [3.094, 3.089, 4.742], [1.041, 2.961, 2.217], [9.375, 8.293, 2.411], [0.307, 5.936, 3.107], [0.628, 6.299, 8.17], [9.902, 9.318, 9.65], [3.265, 9.386, 7.125], [1.231, 0.401, 5.209], [7.839, 3.778, 6.272], [5.032, 5.276, 6.038], [9.461, 0.799, 2.9], [7.051, 5.052, 0.638], [8.403, 6.74, 5.075]], "Mg": [[6.535, 8.035, 7.131], [4.123, 0.402, 3.633], [3.337, 5.412, 3.241], [3.436, 7.388, 1.32], [5.656, 1.769, 6.249], [1.193, 7.842, 4.993], [3.651, 6.81, 8.842], [2.145, 4.473, 10.4], [10.28, 3.061, 5.001], [9.403, 3.562, 0.727], [0.476, 1.607, 10.514], [8.169, 5.586, 8.413], [8.42, 0.639, 6.952]], "O": [[6.758, 1.001, 8.081], [7.085, 3.764, 8.293], [0.255, 9.556, 5.505], [0.237, 7.187, 6.633], [4.768, 0.69, 1.826], [6.395, 9.837, 10.47], [0.65, 3.727, 0.554], [4.311, 2.521, 7.779], [1.889, 6.771, 3.448], [5.541, 4.647, 10.401], [6.407, 1.895, 10.679], [8.124, 8.376, 5.969], [10.114, 1.924, 1.659], [2.342, 8.971, 1.059], [7.218, 0.608, 5.48], [9.261, 2.511, 6.843], [3.508, 4.858, 5.118], [9.312, 2.336, 9.707], [1.265, 2.421, 8.758], [2.729, 3.287, 2.925], [6.057, 3.738, 5.703], [2.989, 8.299, 5.679], [7.206, 7.315, 8.836], [10.368, 9.847, 2.495], [5.275, 9.632, 4.201], [4.23, 1.709, 4.984], [1.608, 2.569, 5.832], [10.487, 1.289, 4.333], [9.934, 7.204, 4.094], [8.618, 5.225, 10.328], [0.66, 10.372, 10.012], [4.771, 5.51, 7.852], [10.394, 7.5, 9.313], [8.37, 3.362, 4.526], [2.283, 10.491, 3.76], [7.65, 8.541, 3.186], [8.891, 8.661, 0.425], [10.098, 4.897, 8.163], [2.121, 5.662, 8.93], [2.499, 8.45, 8.516], [7.804, 3.863, 1.773], [6.884, 6.863, 1.059], [3.713, 0.202, 9.712], [8.125, 5.599, 6.475], [0.182, 4.165, 3.455], [3.128, 5.458, 1.203], [3.555, 3.03, 10.635], [9.288, 9.902, 8.008], [7.63, 0.458, 2.642], [1.88, 1.152, 1.262], [5.101, 9.42, 7.606], [10.153, 6.719, 1.642], [5.319, 4.381, 2.736], [2.37, 0.285, 6.815], [7.352, 5.909, 3.777], [4.586, 7.211, 2.99], [4.483, 7.675, 10.365], [5.599, 7.027, 5.689]]}}, "run_times": ["melt and quench on the learned potential PET-MAD-S 1.6 (with VASP's single points, to correct its pressure), 6 runs (99 to 101 atoms): 2,053 to 3,071 s each on 16 vCPUs (AMD EPYC).", "r²SCAN+rVV10 relaxation in VASP, 6 runs (99 to 101 atoms): 774 to 1,893 s each on 16 vCPUs (AMD EPYC, Intel Xeon).", "r²SCAN response to a field in VASP, 4 runs (99 to 101 atoms): 1,358 to 2,921 s each on 16 vCPUs (AMD EPYC).", "r²SCAN+rVV10 force constants in VASP, 4 runs (99 to 101 atoms): 1,161 to 1,459 s each on 16 vCPUs (AMD EPYC, Intel Xeon).", "r²SCAN+rVV10 elastic constants in VASP, 4 runs (99 atoms): 1,314 to 2,217 s each on 16 vCPUs (AMD EPYC, Intel Xeon).", "HSE06 levels in VASP, 4 runs (99 to 101 atoms): 199 to 333 s each on 16 vCPUs (AMD EPYC, Intel Xeon).", "r²SCAN optical spectrum in VASP, 4 runs (99 to 101 atoms): 1,057 to 3,218 s each on 16 vCPUs (AMD EPYC, Intel Xeon).", "r²SCAN+rVV10 elastic constants in VASP, with no result, 2 runs: 2,249 to 2,428 s each on 16 vCPUs (AMD EPYC)."]}